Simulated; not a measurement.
{"formula": "ZrSn2Br8", "space_group": "C2/m", "property": "electric field gradients and quadrupole couplings", "method": {"name": "r²SCAN+rVV10", "program": "dft", "known_error": "In our tests on 74 crystals, 83 quadrupole couplings of various elements lay typically 10% from the measured ones, and within 25% four times in five, though small ones can be far off."}, "notes": ["The gradients are for atoms at rest. Vzz is the tensor's principal value of largest size. A coupling is the size of eQVzz/h, for the isotope's tabulated quadrupole moment Q (Stone, IAEA, INDC(NDS)-0833, 2021). A site's number counts its element's sites in the structure's order.", "Spin–orbit coupling is left out, which can move the gradients at and beside Sn. In our tests it moved some heavy elements' by next to nothing, and Bi's in Bi₂Se₃ by over half.", "The remaining notes are on the crystal's structure and ground state.", "The gap of a halide in r²SCAN+rVV10 is typically 25 to 35% too narrow, by our tests."], "caution": "Some of these results are doubtful; see the notes after them.", "structure": {"cell": {"a": 12.114, "b": 9.335, "c": 6.71, "beta": 109.65}, "sites": [["Zr", "2a", 0, 0, 0], ["Sn", "4i", 0.3295, 0, 0.5179], ["Br", "4i", 0.1195, 0, 0.75], ["Br", "4i", 0.4228, 0, 0.2066], ["Br", "8j", 0.1462, 0.1979, 0.2334]], "relaxed_in": "r²SCAN+rVV10", "starting_structure": "a calculated one from the Alexandria database"}, "values": {"sites": {"Zr": {"Vzz_1e21_V_per_m2": -8.78, "asymmetry": 0.26, "isotope": "91Zr", "quadrupole_coupling_size_MHz": 37.4, "highest_NQR_line_MHz": 11.1}, "Sn": {"Vzz_1e21_V_per_m2": -13.1, "asymmetry": 0.88}, "Br1": {"Vzz_1e21_V_per_m2": 14.0, "asymmetry": 0.14, "Vzz_axis": "towards a neighbouring Zr", "isotope": "79Br", "quadrupole_coupling_size_MHz": 105, "highest_NQR_line_MHz": 52.5}, "Br2": {"Vzz_1e21_V_per_m2": 18.6, "asymmetry": 0.97, "Vzz_axis": "towards a neighbouring Sn", "isotope": "79Br", "quadrupole_coupling_size_MHz": 139, "highest_NQR_line_MHz": 79.6}, "Br3": {"Vzz_1e21_V_per_m2": -19.6, "asymmetry": 0.33, "Vzz_axis": "at 84° to its shortest bond (to Zr)", "isotope": "79Br", "quadrupole_coupling_size_MHz": 147, "highest_NQR_line_MHz": 74.6}}}, "ground_state": {"method": "r²SCAN+rVV10", "program": "dft", "energy_above_hull_meV_per_atom": 45, "magnetic_order": "none"}, "notes_on_the_results": {"notes": ["By Löwdin's projections, Br1's p orbital along the axis of Vzz holds 1.70 electrons, and the two across it 1.84 each on average; Br2's p orbital along the axis of Vzz holds 1.64 electrons, and the two across it 1.84 each on average; Br3's p orbital along the axis of Vzz holds 1.90 electrons, and the two across it 1.72 each on average. These counts move charge from anions to cations, so they compare only between sites with like neighbours, and to about 0.03 electron. In our tests such counts followed large changes of a gradient, but not always those of about 10%.", "Where the asymmetry is near 1, Vzz's sign and axis say little."]}, "run_times": {"this_property": ["r²SCAN+rVV10 single point with electric field gradients (11 atoms, 120 k-points): 16 s on 16 vCPUs (Intel Xeon).", "r²SCAN+rVV10 single point (11 atoms, 120 k-points): 16 s on 16 vCPUs (Intel Xeon).", "Together these used 8.5 vCPU-minutes."]}}